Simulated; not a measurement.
{"material": "amorphous Al₆₄B₂₀Ti₁₆ oxide", "family": "silicate glasses and oxynitrides", "design": {"base": "Al", "second": "Ti", "second_percent": 16, "third": "B", "third_percent": 20, "fourth": null, "fourth_percent": 0, "nitrogen": 0}, "nominal_atomic_percent": {"Al": 24.81, "B": 7.75, "O": 61.24, "Ti": 6.2}, "method": "The learned potential PET-MAD-S 1.6 cooled 6 melts of about 98 atoms (starting temperature 3200 to 3700 K) at 88 to 100 K/ps, with its pressure corrected to DFT's, to 45% of their starting temperature, and then to 300 K in a few ps. r²SCAN+rVV10 then relaxed each glass's atoms and volume at 0 K. Springs kept the hot anions from pairing. So fast a quench leaves more disorder than a real glass has, and the composition may really crystallise or unmix. VASP then calculated the cells in r²SCAN+rVV10 at one k-point, without spin. A cell counts as relaxed if no force is over 0.15 eV/Å. A learned potential proposes how the ions follow a strain or a field, and directions in which it slides are pinned. That can leave one cell's modulus a fifth too high. The moduli are Voigt's averages, an upper bound. Neighbours are counted within 1.32 times the cation's usual distance to its three nearest anions, and their means are over the cations. The mean bond length averages each kind of bond's median. The formation energy is from the elements' crystals and molecules, whose runs had their own cutoff and k-meshes, with no correction. The electrons' responses are plain r²SCAN's. The spectrum is of independent electrons on a finer mesh, with the empty bands raised by HSE06's shift. Tauc's line is fitted where α is 30,000 to 200,000 per cm, and no gap is given where it ends well below the cells' lowest transitions. The index is at 633 nm, from ε∞ in a finite field, with that spectrum's dispersion.", "check_against_measurements": {"summary": "Against measurements on dense films and bulk glasses of oxides and oxynitrides, this method's mean error, and its root-mean-square error in a change, were: density 1% low and 5% (45 cases); Young's modulus 18% low and 21% (29 cases); index 1% high and 3% (34 cases); dielectric constant κ 3% low and 37% (76 cases); Tauc gap 13% low and 23% (31 cases, and 1 with no value). Over amorphous materials of all sorts, they were 1% high and 2% for 50 bond lengths, and 1% high and 13% for 53 coordination numbers. No formation energy or thermal conductivity was compared.", "properties": {"density": {"bar": "met", "least_change_taken_as_resolved": "12%"}, "Young's modulus": {"bar": "missed, with an error in a change of 21% (23% among films), against a bar of 11% and 64% for predicting no change", "least_change_taken_as_resolved": "26%"}, "refractive index": {"bar": "missed, with an error in a change of 4.1% among films, against a bar of 3.5% and 19% for predicting no change", "least_change_taken_as_resolved": "7%"}, "dielectric constant κ": {"bar": "missed, with an error in a change of 37% (45% among films), against a bar of 15% and 90% for predicting no change", "least_change_taken_as_resolved": "57%"}, "Tauc gap": {"bar": "missed, with an error in a change of 23%, against a bar of 9% and 39% for predicting no change", "least_change_taken_as_resolved": "26%"}, "mean bond length": {"bar": "missed, with an error in a change of 2.7% among films, against a bar of 2% and 22% for predicting no change", "least_change_taken_as_resolved": "4%"}, "mean coordination number": {"bar": "missed, with an error in a change of 13% (15% among films), against a bar of 10% and 69% for predicting no change", "least_change_taken_as_resolved": "17%"}}}, "density_g_per_cm3": {"mean": 3.12, "standard_error": 0.037, "cells": 6}, "youngs_modulus_gpa": {"mean": 137.475, "standard_error": 4.105, "cells": 6}, "refractive_index": {"mean": 1.765, "standard_error": 0.013, "cells": 4}, "static_dielectric_constant": {"mean": 9.217, "standard_error": 0.375, "cells": 4}, "tauc_gap_ev": {"mean": 4.517, "standard_error": 0.037, "cells": 4}, "mean_coordination": {"mean": 4.539, "standard_error": 0.038, "cells": 6}, "mean_bond_length_angstrom": {"mean": 1.781, "standard_error": 0.004, "cells": 6}, "formation_energy_ev_per_atom": {"mean": -3.089, "standard_error": 0.007, "cells": 6}, "reuss_lower_bound_on_youngs_modulus_gpa": 128.963, "neighbours": {"Al": {"O": {"number": 4.76, "median_distance_angstrom": 1.821}}, "B": {"O": {"number": 3.239, "median_distance_angstrom": 1.394}}, "O": {"Al": {"number": 1.931, "median_distance_angstrom": 1.821}, "B": {"number": 0.414, "median_distance_angstrom": 1.394}, "Ti": {"number": 0.531, "median_distance_angstrom": 1.939}}, "Ti": {"O": {"number": 5.306, "median_distance_angstrom": 1.939}}}, "spectrum": {"note": "Near and below the gap it includes the defect states that so fast a quench leaves.", "photon_energy_ev": [3.5, 4.0, 4.5, 5.0, 5.5, 6.0, 6.5, 7.0, 7.5], "epsilon_2": [0.0, 0.0, 0.016, 0.152, 0.583, 1.114, 1.43, 1.546, 1.679]}, "notes_on_the_results": {"remarks": ["HSE06's highest filled and lowest empty levels at Γ, which may be a defect's, lie 4.53, 4.39, 4.20, 4.62 eV apart in the cells. It puts the six levels on each side of the gap 1.34 eV further apart, on average, than r²SCAN does.", "Tauc's line is fitted to the cells' mean r²SCAN spectrum of independent electrons, raised by that much, where α is 30,000 to 200,000 cm⁻¹. α first reaches 10,000 cm⁻¹ at 4.80 eV and 100,000 cm⁻¹ at 5.65 eV.", "The cells' own indices are 1.760, 1.785, 1.783, 1.730, and those cells' mean density is 3.120 g/cm³."]}, "run_times": ["melt and quench on the learned potential PET-MAD-S 1.6 (with VASP's single points, to correct its pressure), 6 runs (98 atoms): 6,697 to 7,111 s each on 4 vCPUs (AMD EPYC).", "r²SCAN+rVV10 relaxation in VASP, 6 runs (98 atoms): 319 to 469 s each on 16 vCPUs (AMD EPYC).", "r²SCAN response to a field in VASP, 4 runs (98 atoms): 936 to 1,199 s each on 16 vCPUs (AMD EPYC, Intel Xeon).", "r²SCAN+rVV10 force constants in VASP, 4 runs (98 atoms): 413 to 609 s each on 16 vCPUs (AMD EPYC, Intel Xeon).", "r²SCAN+rVV10 elastic constants in VASP, 6 runs (98 atoms): 689 to 1,585 s each on 16 vCPUs (AMD EPYC, Intel Xeon).", "HSE06 levels in VASP, 4 runs (98 atoms): 119 to 144 s each on 16 vCPUs (AMD EPYC).", "r²SCAN optical spectrum in VASP, 4 runs (98 atoms): 456 to 688 s each on 16 vCPUs (AMD EPYC, Intel Xeon)."]}